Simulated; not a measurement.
{"fragment": "SiF2", "formula": "SiF2", "face": "Mo(111)", "about": "Part of a network of reactions for the thermal atomic layer deposition of Mo on itself. The slab was cut from the crystal at rev-vdW-DF2's lattice (a = 3.149 Å), and is 9.7 Å thick, with its lowest 50% of atoms held. In rev-vdW-DF2 its surface energy is 8% above that of the lowest face that was tried, (110). In rev-vdW-DF2's tests of this slab with Cl, CO and an adatom, a finer k-mesh than the energies' moved an energy of adsorption by up to 0.03 eV (1.5%), a wider cell (where the site was the same) by 0.010 eV (0.6%), and more held layers by 0.06 eV (3.7%), where the percentages are of those energies' mean size.", "method": "Plane-wave PAW DFT. rev-vdW-DF2 made the structures and vibrations, from starts that learned potentials proposed, and r²SCAN+rVV10, optB88-vdW and RPBE are single points on those structures. optB88-vdW is close kin to rev-vdW-DF2, so their agreement shows little, and RPBE has no dispersion, so it binds large fragments too weakly. A star marks what is adsorbed. Each fragment is alone in its cell on a clean face, where a film that grows is crowded and rough. Energies are electronic, with no zero-point energy unless they say so. The slab is Mo84, with its lowest 42 atoms held, in a cell of 1.20 nm² by 25 Å, with a dipole correction. Its k-mesh is 2×2 shifted for structures and 3×3 shifted for energies, which are extrapolated from a Gaussian smearing of 0.2 eV. Each energy had a search for lower electronic states. rev-vdW-DF2's also tested for a magnet, and the other methods have spin only where it found one. Free molecules and solids were relaxed in rev-vdW-DF2 too, in cells and meshes of their own, and each method has one cutoff for them and the slab. Atoms count as bonded within 1.22 times the sum of their covalent radii plus 0.1 Å, and hollows of different stacking aren't told apart. Wavenumbers are with the slab held still, so by the reduced mass the stretch of a bond to one of its atoms is too low, by up to about half where that atom is much the lighter.", "search": "The learned potential PET-MAD relaxed 112 starts, which were made by docking it at random sites. It then tried 64 changes to the lowest. Another learned potential relaxed 144 more starts. DFT relaxed 2 of the proposed structures.", "known_errors": ["Against 9 binding energies of H, O and small molecules on Ru, Rh and Ir, derived from measurements, the mean absolute error was 0.33 eV (29% of the mean size) in rev-vdW-DF2, 0.49 (43%) in r²SCAN+rVV10, 0.33 (29%) in optB88-vdW and 0.29 (25%) in RPBE. In rev-vdW-DF2, all of them were too strong. RPBE's error is mostly that of NH₃ and two alkanes, which it binds too weakly or not at all. In rev-vdW-DF2, 7 differences between them of over 0.2 eV (0.61 on average) were 25% off, and 100% had the right sign. So rev-vdW-DF2 missed our pass mark (0.2 eV and 25%, with differences under 50% off and 85% right in sign). Trends between faces are barely tested. No measured case had a halogen, a precursor or a large ligand, or was on Mo or a compound.", "A random 75 early fragments were searched again, about three times as hard and from another seed. In rev-vdW-DF2 that found a state over 0.1 eV lower (3% of a mean formation energy) in 6 of them, by at most 0.8 eV. The larger ones among them had had about 50 to 65 starts on PET-MAD, where later ones have 112."], "first_starts_that_became_something_else_on_PET-MAD": {"SiF* + F*": 2}, "adsorption_energy_eV": {"reaction": "SiF2(g) → SiF2*", "rev-vdW-DF2": -3.01, "r²SCAN+rVV10": -3.64, "optB88-vdW": -2.89, "RPBE": -2.41, "range": "1.23 eV, 41% of their mean size (0.75 eV without RPBE)", "signs": "agree"}, "formation_energy_eV": {"reaction": "2 HF(g) + SiH4(g) → SiF2* + 3 H2(g)", "rev-vdW-DF2": -4.1, "r²SCAN+rVV10": -4.5, "optB88-vdW": -4.08, "RPBE": -3.3, "range": "1.20 eV, 30% of their mean size (0.42 eV without RPBE)", "signs": "agree"}, "desorption": {"about": "Whole, by detailed balance with an ideal gas, assuming that every collision sticks with no barrier, on 15 sites a nm². It may react sooner. The adsorbate's atoms vibrate harmonically on a rigid slab, with imaginary modes and those under 50 cm⁻¹ raised to that, which understates the entropy of what is loosely bound.", "°C": [200, 300, 400], "rev-vdW-DF2_zero_point_change_on_adsorbing_eV": 0.03, "free_energy_of_adsorption_at_10_Pa_eV": {"rev-vdW-DF2": [-1.7, -1.44, -1.18], "r²SCAN+rVV10": [-2.33, -2.07, -1.81], "optB88-vdW": [-1.58, -1.32, -1.06], "RPBE": [-1.1, -0.84, -0.58]}, "log10_rate_constant_per_s": {"rev-vdW-DF2": [-14.1, -8.7, -4.9], "r²SCAN+rVV10": [-20.8, -14.3, -9.7], "optB88-vdW": [-12.8, -7.6, -4.0], "RPBE": [-7.7, -3.4, -0.4], "range": [13.1, 10.9, 9.3], "range_without_RPBE": [8.0, 6.7, 5.7]}}, "in_rev-vdW-DF2": {"bonded": "F to 1 Mo (×2); Si to 6 Mo", "bonds_to_the_slab_Å": {"F1–Mo(s)": [2.29], "Si2–Mo(s)": [2.52, 2.54, 2.89, 2.9, 3.0, 3.02], "F3–Mo(s)": [2.28]}, "own_bonds_Å": {"F1–Si2": 1.75, "Si2–F3": 1.75}, "bader_charge_e": -0.79, "bader_charges_e": {"F1": -0.86, "Si2": 0.93, "F3": -0.86}, "work_function_eV": {"clean": 4.27, "with_it": 4.53}, "d_band_centre_of_the_bonded_atoms_when_clean_eV": -0.16, "largest_move_of_a_slab_atom_Å": 0.09, "wavenumbers_cm-1": "100 140 144 192 221 228 346 526 564", "poses_and_their_eV_above_it_on_the_structures_mesh": [["F to 1 Mo (×2); Si to 6 Mo", 0.0], ["Si to 3 Mo; F to 1 Mo", 0.64]], "structure_Å": "F1 0.00 0.00 1.96; Si2 0.89 1.15 1.00; F3 2.32 0.80 1.95; Mo(s) -0.73 -1.04 0.06; Mo(s) 0.98 0.94 -1.53; Mo(s) -1.56 1.44 -0.70; Mo(s) 2.67 2.90 -0.70; Mo(s) 0.14 3.36 0.04; Mo(s) 3.54 0.44 0.06"}, "run_times": ["a search for a fragment's poses with the learned potential PET-MAD (87 atoms): 448 s on 16 vCPUs (AMD EPYC).", "relaxations with a learned potential, and not DFT (87 atoms): 14 s on one shared H100.", "rev-vdW-DF2 relaxation of a slab, 3 runs (84 to 87 atoms): 71 to 270 s each on 16 vCPUs (AMD EPYC, Intel Xeon).", "rev-vdW-DF2 single point on a slab, with a search for lower electronic states, 3 runs (84 to 87 atoms): 55 to 1,580 s each on 16 vCPUs (AMD EPYC, Intel Xeon).", "r²SCAN+rVV10 single point on a slab, with a search for lower electronic states, 2 runs (84 to 87 atoms): 183 to 535 s each on 16 vCPUs (AMD EPYC, Intel Xeon).", "optB88-vdW single point on a slab, with a search for lower electronic states, 2 runs (84 to 87 atoms): 69 to 81 s each on 16 vCPUs (AMD EPYC, Intel Xeon).", "RPBE single point on a slab, with a search for lower electronic states, 2 runs (84 to 87 atoms): 121 to 168 s each on 16 vCPUs (AMD EPYC, Intel Xeon).", "rev-vdW-DF2 force constants of an adsorbate by finite differences in the DFT code (87 atoms): 295 s on 16 vCPUs (AMD EPYC)."]}